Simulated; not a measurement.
{"material": "Hf0.5Zr0.5O2 with Tm on 6.25% of the cation sites and compensating vacancies on 1.56% of the O sites, stress-free", "series": ["Hf0.5Zr0.5O2 with 2 X on cation sites and 1 anion vacancy, in a cell of 32 formula units, stress-free: the element X changes", "Fluorite oxides with 2 Tm on cation sites and 1 anion vacancy, in a cell of 32 formula units, stress-free: the host changes", "Hf0.5Zr0.5O2 with 2n Tm on cation sites and n anion vacancies, in a cell of 32 formula units, stress-free: the number n changes"], "method": "Plane-wave PAW DFT in our DFT code, with static nuclei, in a neutral periodic cell of 32 formula units, Hf15Zr15Tm2O63. Structures were searched with the learned potential PET-MAD, which also proposed the steps, and relaxed on r²SCAN+rVV10's forces at the k-point (¼, ¼, ¼). Values in r²SCAN, PBEsol and LDA are each relaxed again in that functional, on its own lattice, and HSE06's are single points on the r²SCAN+rVV10 structures. Energies, gaps and charges are taken on four k-points that include Γ, after a search for lower electronic states, which also tries spin in the main method, and in the others if the gap is narrow. A gap is between the last filled and the first empty level there, a defect's included. The smooth cutoff is centred at 570 eV, or 510 eV in HSE06. The cell's edges are free and its angles held. The polar phase's long axis is a, its polar and spacer layers alternate along b, and its polar axis is c. Space groups are those of the pure oxides. The starting state was tested for a plateau by relaxing its atoms further, towards 0.001 eV/Å, and then its cell if they moved, and any fall of over 0.5 meV per formula unit was kept. The reversed states and any minimum on a route weren't tested so. The cations are in one fixed quasi-random arrangement. The 4f shell of Tm is held in the core. Coordinations are Hoppe's effective ones, with their weighted bond lengths. The dopants' and vacancies' sites aren't searched again in the reversed state, so it can differ in energy. Uniform reversal is a climbing elastic band on which the rows of anions along c are held in step, as is the ions' net shift along a and b. The atoms are otherwise free. A barrier is its top over the starting state. That top wasn't tested for a second unstable direction, so a lower way may lie beside it. The polarisation is half the charge that a reversal moves along c, by Berry phases. Those phases, and the images' and the reversed state's energies, are at (¼, ¼, ¼). The steepest slope is the field along c at which the band's own path would run downhill throughout. Nothing is relaxed in a field, so it only estimates the intrinsic coercive field. Real films switch by nuclei and moving walls, at lower fields. The free path holds no atoms, and its barrier depends on the cell's size. It was searched with PET-MAD, on which its way between the saddles rests. The other methods have only the saddle that is highest in the main one.", "known_errors": ["The checks against measurements give mean differences, for r²SCAN+rVV10 unless another method is named. Our marks were set beforehand. A value's is in brackets, and changes between compositions or stresses have to be within 50% of their size, with 80% going the right way.", "The polarisation by the tetragonal route, against spontaneous ones inferred from Y-doped HfO2 films: 12% off on 3 values (mark 20%). This met our marks.", "That polarisation, against √3 times the remanent one of (111) HfO2 films with Ce, Y or Zr: 2.1 times as large on 5 values (mark 20%); the changes are 46% off; 2 of 2 go the right way. This missed our marks. A remanent value counts only the part of a film that is polar and switches.", "The steepest slope of a uniform reversal's energy against its polarisation, on the route where it's least, against the coercive fields along c of (111) HfO2 films with Ce, Y or Zr: 7.7 times as large on 5 values (mark 50%). This missed our marks. Films switch by nuclei and moving walls.", "Barriers have no measured values. Other dopants weren't checked, nor the effects of vacancies or strain.", "VASP's r²SCAN+rVV10 differs by 4% on 22 barriers (of 74 meV per formula unit on average).", "In undoped crystals, on 24 barriers (of 106 meV per formula unit on average), the differences from the RPA are 5% for r²SCAN+rVV10, 7% for r²SCAN, 5% for PBEsol, 9% for LDA and 12% for HSE06.", "The free path is searched twice, the second time harder, and the lower sound one is kept. ", "Our DFT code warns that the Berry phases' mesh is coarse, but 2×2×4 k-points changed 15 polarisations by 0.3% at most.", "Another quasi-random arrangement of the dopants changed 48 uniform barriers by 11% on average, and 37 meV per formula unit at most."], "doubts": ["Some of these results are doubtful; see the notes after them."], "starting_state": {"r²SCAN+rVV10": {"a_b_c_A": [5.259, 5.052, 5.088], "volume_per_cation_site_A3": 33.8, "by_element": {"Tm": {"coordination": 6.4, "bond_A": 2.238, "bader_charge_e": 2.2}, "Hf": {"coordination": 6.7, "bond_A": 2.131, "bader_charge_e": 2.73}, "Zr": {"coordination": 6.6, "bond_A": 2.142, "bader_charge_e": 2.69}, "O": {"coordination": 3.4, "bond_A": 2.139, "bader_charge_e": -1.36}}, "mean_anion_shifts_from_fluorite_A": {"tetragonal_along_a": 0.344, "polar_along_c": 0.273, "antipolar_along_c": 0.269}}, "gap_eV": {"r²SCAN+rVV10": 3.79, "HSE06": 4.91}}, "uniform_reversal": {"by the tetragonal structure": {"motion": "The threefold oxygens go back through their fluorite sites, and the same layers end polar.", "barrier_meV_per_formula_unit": {"r²SCAN+rVV10": 45.4, "r²SCAN": 46.8, "PBEsol": 43.3, "LDA": 39.2, "HSE06": 44.1}, "polarisation_uC_per_cm2": {"r²SCAN+rVV10": 49.3, "r²SCAN": 47.6, "PBEsol": 49.8, "LDA": 51.6}, "steepest_slope_as_a_field_there_and_back_MV_per_cm": {"r²SCAN+rVV10": [10.5, 9.0], "r²SCAN": [11.1, 8.9], "PBEsol": [10.2, 8.8], "LDA": [9.7, 8.6]}, "reversed_state's_energy_meV_per_formula_unit": {"r²SCAN+rVV10": 13.2, "r²SCAN": 13.2, "PBEsol": 12.2, "LDA": 11.8}, "r²SCAN+rVV10": {"tetragonal_minimum": "yes", "anions'_mean_travel_against_the_cations_A": 0.539, "effective_charge_of_an_anion_over_that_travel_e": -1.96, "images": {"charge_switched_uC_per_cm2": [0.0, 6.0, 12.3, 19.4, 27.7, 35.8, 45.7, 59.5, 71.8, 78.7, 85.5, 92.2, 98.5], "energy_meV_per_formula_unit": [0.0, 5.8, 19.2, 32.7, 38.5, 34.4, 29.3, 37.6, 45.3, 41.6, 31.4, 19.0, 13.2], "largest_force_left_eV_per_A": 0.08}}, "top": {"r²SCAN+rVV10": {"a_b_c_A": [5.215, 5.085, 5.092], "volume_per_cation_site_A3": 33.75, "by_element": {"Tm": {"coordination": 6.8, "bond_A": 2.253, "bader_charge_e": 2.21}, "Hf": {"coordination": 6.4, "bond_A": 2.125, "bader_charge_e": 2.73}, "Zr": {"coordination": 6.4, "bond_A": 2.142, "bader_charge_e": 2.69}, "O": {"coordination": 3.3, "bond_A": 2.14, "bader_charge_e": -1.36}}, "mean_anion_shifts_from_fluorite_A": {"tetragonal_along_a": 0.28, "polar_along_c": -0.112, "antipolar_along_c": -0.089}}, "gap_eV": {"r²SCAN+rVV10": 4.22, "HSE06": 5.34}}}, "with the layers changing roles": {"motion": "The spacer layers turn polar as the polar ones turn into spacers. Halfway is the Pbcn structure, or the tetragonal one where the antipolar shift vanishes.", "barrier_meV_per_formula_unit": {"r²SCAN+rVV10": 49.1, "r²SCAN": 48.7, "PBEsol": 47.2, "LDA": 43.5, "HSE06": 47.2}, "polarisation_uC_per_cm2": {"r²SCAN+rVV10": 49.1, "r²SCAN": 47.1, "PBEsol": 49.4, "LDA": 51.5}, "steepest_slope_as_a_field_there_and_back_MV_per_cm": {"PBEsol": [10.2, 9.0], "LDA": [9.4, 8.6]}, "reversed_state's_energy_meV_per_formula_unit": {"r²SCAN+rVV10": 15.2, "r²SCAN": 14.5, "PBEsol": 15.5, "LDA": 16.7}, "no_field": "In r²SCAN+rVV10 and r²SCAN the band takes another way, or is too irregular for one.", "antipolar_shift_near_halfway_A": {"r²SCAN+rVV10": 0.02, "r²SCAN": 0.03, "PBEsol": 0.01, "LDA": 0.01}, "r²SCAN+rVV10": {"anions'_mean_travel_against_the_cations_A": 0.538, "effective_charge_of_an_anion_over_that_travel_e": -1.96, "images": {"charge_switched_uC_per_cm2": [0.0, 4.8, 9.6, 14.8, 21.6, 29.8, 53.8, 70.0, 65.8, 70.9, 76.5, 82.2, 87.9, 93.1, 98.3], "energy_meV_per_formula_unit": [0.0, 3.7, 12.7, 24.5, 36.2, 41.1, 36.0, 49.1, 47.3, 48.9, 46.7, 39.1, 28.3, 19.0, 15.2], "largest_force_left_eV_per_A": 0.07}}, "top": {"r²SCAN+rVV10": {"a_b_c_A": [5.218, 5.088, 5.089], "volume_per_cation_site_A3": 33.77, "by_element": {"Tm": {"coordination": 6.8, "bond_A": 2.255, "bader_charge_e": 2.21}, "Hf": {"coordination": 6.4, "bond_A": 2.125, "bader_charge_e": 2.73}, "Zr": {"coordination": 6.5, "bond_A": 2.143, "bader_charge_e": 2.69}, "O": {"coordination": 3.3, "bond_A": 2.139, "bader_charge_e": -1.36}}, "mean_anion_shifts_from_fluorite_A": {"tetragonal_along_a": 0.28, "polar_along_c": -0.102, "antipolar_along_c": 0.098}}, "gap_eV": {"r²SCAN+rVV10": 4.14, "HSE06": 5.26}}}, "across the cation planes": {"motion": "The threefold oxygens go on through a plane of cations, by the Pbcm structure. That moves charge the opposite way to the other two routes.", "barrier_meV_per_formula_unit": {"r²SCAN+rVV10": 148.5, "r²SCAN": 160.3, "PBEsol": 150.6, "LDA": 148.1, "HSE06": 178.7}, "polarisation_uC_per_cm2": {"r²SCAN+rVV10": 66.4, "r²SCAN": 67.6, "PBEsol": 66.3, "LDA": 66.3}, "steepest_slope_as_a_field_there_and_back_MV_per_cm": {"r²SCAN+rVV10": [17.6, 15.8], "r²SCAN": [18.1, 17.0], "PBEsol": [17.6, 16.5], "LDA": [18.2, 16.7]}, "reversed_state's_energy_meV_per_formula_unit": {"r²SCAN+rVV10": 3.3, "r²SCAN": 3.4, "PBEsol": 3.1, "LDA": 2.9}, "r²SCAN+rVV10": {"anions'_mean_travel_against_the_cations_A": 0.704, "effective_charge_of_an_anion_over_that_travel_e": -2.02, "images": {"charge_switched_uC_per_cm2": [0.0, 7.6, 17.6, 30.8, 47.4, 66.4, 84.3, 100.6, 114.6, 125.1, 132.8], "energy_meV_per_formula_unit": [0.0, 8.4, 39.8, 86.4, 129.3, 148.4, 130.9, 86.8, 40.2, 11.6, 3.3], "largest_force_left_eV_per_A": 0.06}}, "top": {"r²SCAN+rVV10": {"a_b_c_A": [5.293, 5.002, 4.993], "volume_per_cation_site_A3": 33.05, "by_element": {"Tm": {"coordination": 6.2, "bond_A": 2.249, "bader_charge_e": 2.2}, "Hf": {"coordination": 6.2, "bond_A": 2.112, "bader_charge_e": 2.71}, "Zr": {"coordination": 6.1, "bond_A": 2.125, "bader_charge_e": 2.67}, "O": {"coordination": 3.1, "bond_A": 2.112, "bader_charge_e": -1.35}}, "mean_anion_shifts_from_fluorite_A": {"tetragonal_along_a": 0.357, "polar_along_c": 0.614, "antipolar_along_c": 0.615}}, "gap_eV": {"r²SCAN+rVV10": 3.76, "HSE06": 4.8}}}}, "easiest_uniform_route": {"r²SCAN+rVV10": "by the tetragonal structure", "r²SCAN": "by the tetragonal structure or with the layers changing roles (within 2 meV)", "PBEsol": "by the tetragonal structure", "LDA": "by the tetragonal structure", "HSE06": "by the tetragonal structure"}, "lowest_free_path_found": {"search": "PET-MAD relaxed 14 paths, towards 3 reversed states. The one that was kept, by its r²SCAN+rVV10 top, began as the route by the tetragonal structure, taken as a moving front. It has 2 high summits in PET-MAD, of which r²SCAN+rVV10 refined 1.", "barrier_meV_per_formula_unit": {"r²SCAN+rVV10": 40.5, "r²SCAN": 41.1, "PBEsol": 38.4, "LDA": 33.9, "HSE06": 39.2}, "r²SCAN+rVV10": {"barrier_eV_per_cell": 1.3, "barrier_over_the_lowest_uniform_one": 0.89, "rows_of_oxygen_at_the_top": {"under a fifth of the way": 0, "on their way": 7, "over four fifths of the way": 1}}, "top": {"r²SCAN+rVV10": {"a_b_c_A": [5.214, 5.083, 5.093], "volume_per_cation_site_A3": 33.74, "by_element": {"Tm": {"coordination": 6.9, "bond_A": 2.259, "bader_charge_e": 2.21}, "Hf": {"coordination": 6.4, "bond_A": 2.128, "bader_charge_e": 2.73}, "Zr": {"coordination": 6.5, "bond_A": 2.142, "bader_charge_e": 2.69}, "O": {"coordination": 3.3, "bond_A": 2.141, "bader_charge_e": -1.36}}, "mean_anion_shifts_from_fluorite_A": {"tetragonal_along_a": 0.281, "polar_along_c": -0.12, "antipolar_along_c": -0.095}}, "gap_eV": {"r²SCAN+rVV10": 4.26, "HSE06": 5.39}}}, "changes": {"from": "Hf0.5Zr0.5O2, stress-free", "the barrier to uniform reversal by the tetragonal structure, in meV per formula unit": {"r²SCAN+rVV10": -16.8, "r²SCAN": -14.3, "PBEsol": -15.9, "LDA": -17.7, "HSE06": -15.3, "methods_agree_on_the_sign": "yes"}, "the barrier to uniform reversal with the layers changing roles, in meV per formula unit": "Not compared, as the two cases' bands pass by different structures halfway.", "the barrier to uniform reversal across the cation planes, in meV per formula unit": {"r²SCAN+rVV10": 0.3, "r²SCAN": -1.5, "PBEsol": -1.8, "LDA": -0.2, "HSE06": -2.8, "methods_agree_on_the_sign": "too close to tell"}, "the barrier on the lowest free path found, in meV per formula unit": {"methods_agree_on_the_sign": "yes", "note": "The two paths lead to different reversed states, by different routes, which the methods can rank differently."}, "the polarisation that reverses by the tetragonal structure, in μC/cm²": {"r²SCAN+rVV10": -4.5, "r²SCAN": -4.4, "PBEsol": -4.7, "LDA": -5.1, "methods_agree_on_the_sign": "yes"}, "the polarisation that reverses across the cation planes, in μC/cm²": {"r²SCAN+rVV10": -0.9, "r²SCAN": -0.9, "PBEsol": -0.7, "LDA": -0.4, "methods_agree_on_the_sign": "yes"}}, "r²SCAN+rVV10_structure_at_the_top_by_the_tetragonal_structure": {"cell_A": [[10.431, 0.0, 0.0], [0.0, 10.169, 0.0], [0.0, 0.0, 10.183]], "fractional_positions": {"Tm": "0.9910 0.0052 0.0248; 0.2504 0.5085 0.2802", "Hf": "0.9916 0.0061 0.5274; 0.0019 0.2540 0.7759; 0.9927 0.5017 0.5246; 0.0120 0.7503 0.2738; 0.2408 0.2447 0.5277; 0.2398 0.7412 0.5270; 0.5117 0.2409 0.2833; 0.4996 0.2501 0.7773; 0.5125 0.5109 0.0143; 0.4944 0.5024 0.5230; 0.5089 0.7408 0.2760; 0.7572 0.0081 0.7759; 0.7370 0.2468 0.0318; 0.7421 0.2442 0.5320; 0.7413 0.7566 0.0234", "Zr": "0.0135 0.2478 0.2752; 0.9947 0.5090 0.0287; 0.0036 0.7479 0.7768; 0.2536 0.0014 0.2736; 0.2527 0.9985 0.7699; 0.2369 0.2361 0.0098; 0.2552 0.5045 0.7772; 0.2436 0.7520 0.0229; 0.4948 0.0023 0.0222; 0.4903 0.0027 0.5239; 0.5016 0.7520 0.7684; 0.7626 0.0061 0.2801; 0.7596 0.5034 0.2768; 0.7584 0.5074 0.7756; 0.7450 0.7471 0.5236", "O": "0.1440 0.1240 0.1476; 0.1051 0.1109 0.3944; 0.1426 0.1123 0.6419; 0.1090 0.1265 0.8908; 0.1135 0.3723 0.1327; 0.1573 0.3554 0.3900; 0.0867 0.3592 0.6297; 0.1555 0.3651 0.8773; 0.1421 0.6273 0.1406; 0.1043 0.6196 0.4001; 0.1443 0.6111 0.6458; 0.1062 0.6189 0.8939; 0.0992 0.8678 0.1417; 0.1697 0.8581 0.3823; 0.0873 0.8602 0.6292; 0.1532 0.8653 0.8821; 0.3913 0.1571 0.1434; 0.3564 0.1344 0.4008; 0.3936 0.1296 0.6518; 0.3536 0.1220 0.8945; 0.4146 0.3891 0.3716; 0.3418 0.3813 0.6358; 0.3997 0.3748 0.9095; 0.4009 0.6143 0.1477; 0.3641 0.6440 0.4055; 0.3945 0.6258 0.6509; 0.3587 0.6272 0.8998; 0.3393 0.8979 0.1207; 0.4203 0.8977 0.3649; 0.3405 0.8818 0.6261; 0.4033 0.8830 0.8772; 0.6401 0.1135 0.1516; 0.6111 0.1126 0.4039; 0.6407 0.1209 0.6542; 0.6002 0.1341 0.9036; 0.5777 0.3639 0.1370; 0.6659 0.3564 0.3839; 0.5881 0.3640 0.6372; 0.6539 0.3812 0.8938; 0.6518 0.6166 0.1405; 0.6071 0.6088 0.3924; 0.6443 0.6162 0.6414; 0.6089 0.6320 0.8909; 0.5810 0.8534 0.1250; 0.6651 0.8534 0.3728; 0.5893 0.8632 0.6287; 0.6507 0.8825 0.8885; 0.8852 0.1454 0.1527; 0.8585 0.1364 0.4042; 0.8941 0.1360 0.6494; 0.8475 0.1447 0.8944; 0.8398 0.3942 0.1229; 0.9157 0.3943 0.3725; 0.8385 0.3901 0.6275; 0.9119 0.3975 0.8751; 0.8979 0.6372 0.1514; 0.8564 0.6330 0.4004; 0.8953 0.6340 0.6485; 0.8546 0.6368 0.9017; 0.8346 0.8900 0.1306; 0.9176 0.8929 0.3756; 0.8335 0.8981 0.6198; 0.8987 0.8876 0.8681"}}, "notes_on_the_results": {"doubts": ["In r²SCAN+rVV10 and r²SCAN the band with the layers changing roles turns sharply at its highest image, which thus wasn't climbing when the band ended. So that barrier is only that image's height, and may be no saddle's."]}, "run_times": ["tighter r²SCAN+rVV10 relaxations of the phases in our DFT code, 12 runs (95 atoms): 52 to 322 s each on 8 vCPUs (AMD EPYC 9755, Intel Xeon 6975P-C).", "one route's r²SCAN+rVV10 relaxations and elastic bands in our DFT code, with starts and steps from PET-MAD, 3 runs (95 atoms): 997 to 3,177 s each on 8 vCPUs (AMD EPYC 9755).", "a search for paths with PET-MAD, and its r²SCAN+rVV10 saddles in our DFT code, 2 runs (95 atoms): 1,133 to 1,210 s each on 16 vCPUs (AMD EPYC 9755, Intel Xeon 6975P-C).", "r²SCAN+rVV10 single points in our DFT code, with a search for lower electronic states and Bader charges (95 atoms): 1,900 s on 8 vCPUs (AMD EPYC 9755).", "the phases, bands and saddle relaxed again in r²SCAN, in our DFT code, with steps from PET-MAD (95 atoms): 3,954 s on 8 vCPUs (AMD EPYC 9755).", "tighter r²SCAN relaxations of the phases in our DFT code (95 atoms): 341 s on 8 vCPUs (AMD EPYC 9755).", "r²SCAN single points in our DFT code, with a search for lower electronic states (95 atoms): 843 s on 8 vCPUs (AMD EPYC 9755).", "the phases, bands and saddle relaxed again in PBEsol, in our DFT code, with steps from PET-MAD (95 atoms): 2,857 s on 8 vCPUs (AMD EPYC 9755).", "tighter PBEsol relaxations of the phases in our DFT code (95 atoms): 193 s on 8 vCPUs (AMD EPYC 9755).", "PBEsol single points in our DFT code, with a search for lower electronic states (95 atoms): 582 s on 8 vCPUs (AMD EPYC 9755).", "the phases, bands and saddle relaxed again in LDA, in our DFT code, with steps from PET-MAD (95 atoms): 2,242 s on 8 vCPUs (AMD EPYC 9755).", "tighter LDA relaxations of the phases in our DFT code (95 atoms): 214 s on 8 vCPUs (AMD EPYC 9755).", "LDA single points in our DFT code, with a search for lower electronic states (95 atoms): 534 s on 8 vCPUs (AMD EPYC 9755).", "HSE06 single points in our DFT code, with a search for lower electronic states (95 atoms): 96 s on one H100.", "r²SCAN+rVV10 single points in our DFT code, with a search for lower electronic states and Berry phases (95 atoms): 2,869 s on 8 vCPUs (AMD EPYC 9755).", "r²SCAN single points in our DFT code, with a search for lower electronic states and Berry phases (95 atoms): 3,278 s on 8 vCPUs (AMD EPYC 9755).", "PBEsol single points in our DFT code, with a search for lower electronic states and Berry phases (95 atoms): 1,771 s on 8 vCPUs (AMD EPYC 9755).", "LDA single points in our DFT code, with a search for lower electronic states and Berry phases (95 atoms): 1,513 s on 8 vCPUs (AMD EPYC 9755).", "r²SCAN+rVV10 single points in our DFT code, with a search for lower electronic states, 2 runs (95 atoms): 236 to 262 s each on 8 vCPUs (AMD EPYC 9755)."]}